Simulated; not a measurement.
{"formula": "Hf2CoRhBi2", "space_group": "Pm", "property": "orbital make-up of the electronic states", "method": {"name": "r²SCAN, with Löwdin's projections of the states", "program": "our DFT code", "known_error": "In our tests on 61 crystals, our DFT code and VASP agreed within 0.05 eV on a centre and 1 point on a share nine times in ten, but another choice of orbitals often changes a share by 10 to 60% of itself, and typically moves a centre by 0.1 eV, or by 0.3 for an early metal's d and 0.7 for a metal's p."}, "notes": ["Our DFT code projects the states on free atoms' orbitals, made orthogonal by Löwdin's method, and our own script averages over energy, so counts and shares are approximate.", "A shell's centre is the mean energy of the middle 80% of its filled states, over all its element's atoms, and its marks are the means around their 10% and 90% points. Its count includes its share of the bonds, so a formally empty shell has one too.", "Energies are from the valence-band top, and states are counted down to −12 eV, or −17 for Hf 5d, Bi 6s and Bi 6p. A shell may have gaps between its marks, so its centre is a mean and needn't be a level. Weight in a distant band can pull a mark far out, and the centre too.", "The shares of the highest filled and the lowest empty state are means over any states that are degenerate with them. Those within 0.3 eV can differ, since a flatter band nearby can outweigh that state.", "The rest of the states lies in shells that aren't named, such as most elements' outer s, or in no orbital, as between the atoms. Most metals' empty p shells aren't projected on, so their neighbours' counts and shares take in part of that weight.", "These states are calculated without spin–orbit coupling, which would split Bi 6p and Hf 5d.", "The remaining notes are on the crystal's structure and ground state.", "r²SCAN puts the magnetic metals Cr, Fe and Co too low in energy beside many of their compounds, so one that has been made can seem unstable, most of all where that element is among its competing phases."], "caution": "The crystal's structure or ground state is in some doubt; see the notes after the results.", "values": {"filled_shells": {"Hf 5d": {"electrons_per_atom": 3.0, "centre_eV": -2.31, "lower_mark_eV": -6.5, "upper_mark_eV": -0.6}, "Co 3d": {"electrons_per_atom": 8.1, "centre_eV": -1.46, "lower_mark_eV": -2.8, "upper_mark_eV": -0.7}, "Rh 4d": {"electrons_per_atom": 8.4, "centre_eV": -2.88, "lower_mark_eV": -4.4, "upper_mark_eV": -1.5}, "Bi 6s": {"electrons_per_atom": 1.6, "centre_eV": -11.73, "lower_mark_eV": -12.3, "upper_mark_eV": -9.0}, "Bi 6p": {"electrons_per_atom": 3.6, "centre_eV": -3.61, "lower_mark_eV": -5.5, "upper_mark_eV": -1.0}}, "shares_within_0.3_eV_of_the_valence_band_top_percent": {"Hf 5d": 69, "Bi 6p": 14, "Co 3d": 6, "Rh 4d": 4, "the rest": 5}, "shares_within_0.3_eV_of_the_conduction_band_bottom_percent": {"Hf 5d": 37, "Co 3d": 31, "Rh 4d": 10, "Bi 6p": 10, "Bi 6s": 4, "the rest": 7}, "shares_of_the_highest_filled_state_percent": {"Hf 5d": 78, "Bi 6p": 11, "Co 3d": 3, "Rh 4d": 3, "the rest": 5}, "shares_of_the_lowest_empty_state_percent": {"Co 3d": 41, "Hf 5d": 37, "Rh 4d": 11, "Bi 6p": 10, "the rest": 2}}, "structure": {"cell": {"a": 7.685, "b": 4.428, "c": 14.708, "beta": 99.89}, "sites": [["Hf", "1a", 0, 0, 0], ["Hf", "1a", 0.2451, 0, 0.7515], ["Hf", "1a", 0.4939, 0, 0.502], ["Hf", "1a", 0.7467, 0, 0.2444], ["Hf", "1b", 0.0018, 0.5, 0.5026], ["Hf", "1b", 0.2457, 0.5, 0.2448], ["Hf", "1b", 0.4994, 0.5, 0.0019], ["Hf", "1b", 0.7544, 0.5, 0.7537], ["Co", "1a", 0.1856, 0, 0.5647], ["Co", "1a", 0.6864, 0, 0.0623], ["Co", "1a", 0.9392, 0, 0.815], ["Co", "1b", 0.186, 0.5, 0.0614], ["Rh", "1a", 0.4325, 0, 0.3091], ["Rh", "1b", 0.4361, 0.5, 0.8144], ["Rh", "1b", 0.686, 0.5, 0.5655], ["Rh", "1b", 0.9357, 0.5, 0.3093], ["Bi", "1a", 0.1235, 0, 0.3798], ["Bi", "1a", 0.3711, 0, 0.1188], ["Bi", "1a", 0.6333, 0, 0.8787], ["Bi", "1a", 0.882, 0, 0.6299], ["Bi", "1b", 0.1183, 0.5, 0.8779], ["Bi", "1b", 0.3651, 0.5, 0.6247], ["Bi", "1b", 0.6234, 0.5, 0.3753], ["Bi", "1b", 0.8723, 0.5, 0.1187]], "relaxed_in": "r²SCAN", "starting_structure": "a calculated one from the Open Quantum Materials Database"}, "ground_state": {"method": "r²SCAN", "program": "our DFT code", "energy_above_hull_meV_per_atom": 10, "magnetic_order": "none"}, "notes_on_the_results": {"notes": ["The remaining notes are on the crystal's structure and ground state.", "The ground state's band edges weren't searched for again with spin–orbit coupling, so its gap with that may be too wide.", "Spin–orbit coupling narrows the gap in r²SCAN little, if at all. In our tests on such compounds of Pb, Bi or Po, that gap was typically 20 to 30% narrower than HSE06's, which may itself be too wide."]}, "run_times": {"this_property": ["Our DFT code, r²SCAN single point with density of states (24 atoms, 84 k-points, 416-point k-mesh for the density of states): 5.8 min on 16 vCPUs (AMD EPYC)."]}}